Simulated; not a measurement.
{"formula": "Lu3Mg2MnS8", "space_group": "R-3m", "property": "magnetic ground state among collinear orders", "method": {"name": "r²SCAN", "program": "dft", "known_error": "On metals of V to Ni other than oxides and halides in our tests, it told rightly whether a magnet has a net moment or is an antiferromagnet in 82 of 96, made strong magnets' net moments 14% too large on average, and gave moments to 13 of 22 that have no magnetic order. Its competing phases and elements may have used any of our builds. Put on one zero, their energies agreed within 0.13 meV per atom in nine of ten, but about one magnetic run in fifty ended in another state."}, "notes": ["The moments are spins alone, and a site's is that within a sphere whose radius is about 0.4 of its atom's shortest bond.", "The polarisation is averaged over about 0.1 eV.", "Without a U, r²SCAN can turn an insulating sulfide or selenide with moments into a metal, as r²SCAN did GaV₄S₈ in our tests, though most such metals had no gap in HSE06 either.", "r²SCAN can give a metal moments that are too large, or that the real one lacks, and can choose the wrong order."], "caution": "Some of these results are doubtful; see the notes after them.", "values": {"magnetic_order": "ferromagnetic", "kind_of_order_is_decided_in_this_method": true, "net_moment_μB_per_formula_unit": 4.0, "magnetisation_T": 0.15, "site_moments_μB": {"Mn": 3.92}, "spin_polarisation_at_fermi_level_percent": 100, "whole_band_gap_of_the_insulating_spin_eV": 2.14, "list_of_orders": [{"order": "parallel spins", "energy_meV_per_magnetic_atom": 0}, {"order": "spins opposed in 1/6 of the Mn–Mn pairs at 7.60 Å", "energy_meV_per_magnetic_atom": 15.2}, {"order": "spins opposed in 1/3 of the Mn–Mn pairs at 7.60 Å", "energy_meV_per_magnetic_atom": 31}, {"order": "spins opposed in all of the Mn–Mn pairs at 7.60 Å", "energy_meV_per_magnetic_atom": 57}]}, "structure": {"cell": {"a": 7.673, "c": 18.514}, "sites": [["Lu", "9d", 0.5, 0, 0.5], ["Mg", "6c", 0, 0, 0.375], ["Mn", "3a", 0, 0, 0], ["S", "6c", 0, 0, 0.2444], ["S", "18h", 0.1546, 0.8454, 0.0804]], "relaxed_in": "r²SCAN", "starting_structure": "a calculated one from the Materials Project"}, "ground_state": {"method": "r²SCAN", "program": "dft", "energy_above_hull_meV_per_atom": 50}, "notes_on_the_results": {"notes": ["By their coarse meshes of k-points, the list's energies can be several meV off.", "This is the lowest state found from seven collinear starts. The list's distances and energies, per Mn, are from rougher runs with fewer k-points, on the structure relaxed from parallel spins. With the full k-points, and relaxed only where that promised a gain, the best other state of short period (spins opposed in 1/3 of the pairs at 7.60 Å) lies 31 meV per Mn higher. An order that turns over less often, as with two layers up and two down, or unevenly, as with one spin in four, lies closer to parallel spins, at +15.4 meV per Mn with the full k-points, but isn't counted as the best other state. The list leaves out further states, from +79 up.", "The Mn ions lie on a symmetry axis and, by a rough count from the net moment, may have their d level partly filled. Uniform strains that split it led to no clearly lower state, but no run started from a Jahn–Teller distortion that alternates from ion to ion. So r²SCAN could have missed a gap that needs such a distortion, or an order of the orbitals or charges.", "It is a half-metal, with its gap in the minority spin."]}}